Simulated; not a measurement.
{"formula": "KRhZnH6", "space_group": "P312", "property": "spin–orbit splittings at the band edges", "method": {"name": "r²SCAN with spin–orbit coupling", "program": "dft", "known_error": "In our tests on 11 semiconductors with no atom heavier than tellurium, r²SCAN's split-off energies were typically 5% under the measured ones (in Carrier and Wei, arXiv:cond-mat/0403409), while its gaps are usually too narrow, and its spin splittings have had only one test against measurement (Sakano et al., arXiv:1205.3005)."}, "notes": ["The bands, and so the gap, were made self-consistent with spin–orbit coupling, with no atom moved.", "Coordinates of k are in the reciprocal axes of the conventional cell.", "The remaining notes are on the crystal's structure and ground state.", "The gap in r²SCAN is typically 20 to 30% too narrow, by our tests."], "structure": {"cell": {"a": 4.61, "c": 5.749}, "sites": [["K", "1a", 0, 0, 0], ["Rh", "1d", "1/3", "2/3", 0.5], ["Zn", "1f", "2/3", "1/3", 0.5], ["H", "6l", 0.0397, 0.3839, 0.3293]], "relaxed_in": "r²SCAN", "starting_structure": "a calculated one from the Alexandria database"}, "values": {"r²SCAN_gap_without_the_coupling_eV": 2.26, "r²SCAN_gap_with_the_coupling_eV": 2.22, "valence_top_at": "near k = (0, 0, 0.33)", "conduction_bottom_at": "near k = (0.33, 0.33, 0.42)", "valence_spin_splitting_meV": 65, "conduction_spin_splitting_meV": 32}, "ground_state": {"method": "r²SCAN", "program": "dft", "energy_above_hull_meV_per_atom": 12, "magnetic_order": "none"}, "notes_on_the_results": {"notes": ["Without the coupling, neither edge is a threefold level that lies clear of the other bands, so no split-off energy is given.", "Spins at the valence edge: the band's two branches lie 65 meV apart. The edge lies 0.182 Å⁻¹ from A, where time reversal makes them meet, and 44 meV higher than the band there. The mean of the two branches is higher at the edge too, and without the coupling the edge already lies 0.18 Å⁻¹ from A. So it has been moved by something besides the splitting, and no linear coefficient describes it. Close to A the band's branches part by 2αk, with α of 0.45 eV Å along [0 0 1] and next to nothing across it, which doesn't count as the edge's.", "Spins at the conduction edge: the band's two branches lie 32 meV apart, with their spins along [0 0 1]. The edge is a valley away from the k-points at which time reversal makes them meet, so it has no linear coefficient. Of such points the band comes nearest to the edge at L, 361 meV higher, near which its branches part by 2αk, with α of 0.05 eV Å roughly across [0 2 −3] and under 0.05 along it."]}, "run_times": {"this_property": ["r²SCAN+SOC single point with band energies (9 atoms, 81 k-points, with a search for the band edges over many further k-points): 8 s on 16 vCPUs (Intel Xeon)."]}}